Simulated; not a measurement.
{"material": "amorphous Ta₀.₇La₀.₃O₂.₂ on Si", "family": "amorphous insulators on silicon, germanium and other cubic channels", "design": {"channel": "Si", "host": "Ta", "guest": "La", "share": 0.3, "nitrogen": 0}, "what": "one periodic stack of amorphous Ta₀.₇La₀.₃O₂.₂ and Si(001), with two interfaces", "formula": "La10Ta24O91Si88", "method": "A stack is periodic, with two abrupt interfaces on Si(001), and has no native oxide, interlayer, hydrogen or fixed charge. The insulator has just enough extra anions to take the electrons of the faces' cut bonds. The insulator was melted and quenched between the faces by the learned potential PET-MAD, with every mass set to 25 u, under restraints that keep the channel whole, its back bonds free of anions, the anions apart and the film unpolarised. Then r²SCAN relaxed it for up to about eight steps at one k-point, with the channel's inner planes held, and lined up the two sides by the potentials at their atoms. The insulator's edges are medians over 6 cells of the glass alone, which PET-MAD quenched and r²SCAN relaxed. They are from PBE0 with 1/ε∞ of exact exchange, in one snapshot of PET-MAD's zero-point and 300 K vibrations. The channel's edges are HSE06's at r²SCAN's lattice, with the valence edge raised as spin–orbit coupling raises r²SCAN's. The code is our DFT code, but for the channel's lattice and spin–orbit shift and the glass's ε∞, which are VASP's.", "check_against_measurements": {"summary": "This method failed its check, against internal photoemission from one group on 12 channels and photoemission from seven groups on silicon. Between channels, a change in the insulator's conduction edge over the channel's valence edge was 0.68 eV off (root mean square), where 0.5 was allowed and predicting no change gives 0.70. A change of insulator was 0.69 eV off for electrons, against 0.64, and 0.87 for holes, against 0.92. Without silica, both were about twice as far off as predicting no change. Against internal photoemission, the conduction edges of insulators other than silica lay 0.5 eV too low on silicon, on average, and 0.5 eV too high on germanium. Barriers for holes were 0.7 eV too high on average, and Al₂O₃'s and HfO₂'s on silicon 0.9 to 2.3 eV too high. Nine of the alloy channels weren't compared, SiGe among them. The channel's gap, which the barrier for electrons subtracts, is unchecked, as are the density, the permittivity and the bonds.", "properties": {}}, "caveats": ["The potential feels no long-range field, and it sets where the ions near the interface end up, and so the interface's dipole. Melting eight pairs again in r²SCAN moved their mean barriers by up to 0.7 eV, and the standard errors leave that out.", "A stack has a gap if r²SCAN gives it over 0.3 eV at its one k-point. The others are averaged in, and the mean is unsound if they are the majority.", "By our own rule, a cell is partly crystallised if its cations' strongest Bragg peak is over half a perfect crystal's. Glassy ones have 0.15 to 0.4 of it, and some lie between.", "The hybrid's gaps of these glasses can miss those of real films by about 2 eV either way. Silica's is 9.9 eV against a measured 8.9 (Afanas'ev and Stesmans, 2000)."], "against_photoemission": "This very pair wasn't compared. In the check's Ta₂O₅ on Si, the barrier for holes is 0.53 eV above one group's measured value. This design may miss by another amount.", "this_stack": {"electron_barrier_ev": 1.476, "hole_barrier_ev": 3.134, "r2scan_gap_at_one_k_point_ev": 1.291}, "mean_of_all_stacks": {"electron_barrier_ev": 1.261, "hole_barrier_ev": 3.346, "percent_with_a_gap": 100.0}, "partly_crystallised": false, "strongest_bragg_peak_of_the_cations": 0.223, "mean_atom_of_the_channel_faces": {"bonds_to_insulator_anions": 2.062, "bonds_to_insulator_cations": 0.0, "bonds_along_the_face": 0.0, "share_with_under_four_bonds": 0.0}, "largest_force_left_ev_angstrom": 0.108, "quench_ps": 13.8, "structure_from_learned_potential": {"lattice_angstrom": [[10.88, 0.0, 0.0], [0.0, 10.88, 0.0], [0.0, 0.0, 31.782]], "sites_fractional": [["Si", 0.9721, 0.9726, 0.421], ["Si", 0.2695, 0.2823, 0.4256], ["Si", 0.9794, 0.4836, 0.431], ["Si", 0.2627, 0.7674, 0.4263], ["Si", 0.4708, 0.9793, 0.436], ["Si", 0.7786, 0.2696, 0.4271], ["Si", 0.4808, 0.4804, 0.4285], ["Si", 0.7682, 0.7679, 0.4276], ["Si", 0.1226, 0.384, 0.3852], ["Si", 0.3748, 0.1241, 0.3889], ["Si", 0.1241, 0.8716, 0.3827], ["Si", 0.3759, 0.6249, 0.386], ["Si", 0.6261, 0.3735, 0.3873], ["Si", 0.873, 0.1256, 0.3824], ["Si", 0.6186, 0.8788, 0.3894], ["Si", 0.8732, 0.6227, 0.3862], ["Si", 0.0033, 0.2516, 0.3422], ["Si", 0.2505, 0.0034, 0.343], ["Si", 0.9981, 0.7447, 0.3419], ["Si", 0.2499, 0.5038, 0.3422], ["Si", 0.5008, 0.2469, 0.3441], ["Si", 0.743, 0.9986, 0.3429], ["Si", 0.5018, 0.7514, 0.3437], ["Si", 0.7479, 0.4996, 0.3431], ["Si", 0.125, 0.125, 0.2995], ["Si", 0.375, 0.375, 0.2995], ["Si", 0.125, 0.625, 0.2995], ["Si", 0.375, 0.875, 0.2995], ["Si", 0.625, 0.125, 0.2995], ["Si", 0.875, 0.375, 0.2995], ["Si", 0.625, 0.625, 0.2995], ["Si", 0.875, 0.875, 0.2995], ["Si", 0.0, 0.0, 0.2567], ["Si", 0.25, 0.25, 0.2567], ["Si", 0.0, 0.5, 0.2567], ["Si", 0.25, 0.75, 0.2567], ["Si", 0.5, 0.0, 0.2567], ["Si", 0.75, 0.25, 0.2567], ["Si", 0.5, 0.5, 0.2567], ["Si", 0.75, 0.75, 0.2567], ["Si", 0.125, 0.375, 0.214], ["Si", 0.375, 0.125, 0.214], ["Si", 0.125, 0.875, 0.214], ["Si", 0.375, 0.625, 0.214], ["Si", 0.625, 0.375, 0.214], ["Si", 0.875, 0.125, 0.214], ["Si", 0.625, 0.875, 0.214], ["Si", 0.875, 0.625, 0.214], ["Si", 0.0, 0.25, 0.1712], ["Si", 0.25, 0.0, 0.1712], ["Si", 0.0, 0.75, 0.1712], ["Si", 0.25, 0.5, 0.1712], ["Si", 0.5, 0.25, 0.1712], ["Si", 0.75, 0.0, 0.1712], ["Si", 0.5, 0.75, 0.1712], ["Si", 0.75, 0.5, 0.1712], ["Si", 0.125, 0.125, 0.1284], ["Si", 0.375, 0.375, 0.1284], ["Si", 0.125, 0.625, 0.1284], ["Si", 0.375, 0.875, 0.1284], ["Si", 0.625, 0.125, 0.1284], ["Si", 0.875, 0.375, 0.1284], ["Si", 0.625, 0.625, 0.1284], ["Si", 0.875, 0.875, 0.1284], ["Si", 0.9939, 0.0023, 0.0859], ["Si", 0.2504, 0.249, 0.0862], ["Si", 0.9978, 0.5054, 0.0823], ["Si", 0.2511, 0.7478, 0.0849], ["Si", 0.5002, 0.9983, 0.0849], ["Si", 0.7432, 0.2584, 0.0857], ["Si", 0.5022, 0.4968, 0.0847], ["Si", 0.7515, 0.7522, 0.0834], ["Si", 0.1326, 0.3765, 0.0425], ["Si", 0.3661, 0.1152, 0.0433], ["Si", 0.1199, 0.8737, 0.0454], ["Si", 0.3771, 0.6218, 0.0413], ["Si", 0.6121, 0.3643, 0.0392], ["Si", 0.8675, 0.1337, 0.0442], ["Si", 0.6294, 0.8837, 0.0399], ["Si", 0.8672, 0.6271, 0.0363], ["Si", 0.0182, 0.2326, 0.0044], ["Si", 0.2148, 0.0155, 0.001], ["Si", 0.0053, 0.7602, 0.9975], ["Si", 0.2905, 0.4616, 0.9993], ["Si", 0.4687, 0.2232, 0.9918], ["Si", 0.7205, 0.048, 0.998], ["Si", 0.5221, 0.733, 0.0017], ["Si", 0.7158, 0.5104, 0.9941], ["O", 0.605, 0.1434, 0.9788], ["Ta", 0.6618, 0.1207, 0.9119], ["O", 0.1138, 0.5333, 0.5579], ["O", 0.1951, 0.2445, 0.4698], ["La", 0.3578, 0.3563, 0.8986], ["O", 0.8463, 0.8211, 0.7891], ["O", 0.4595, 0.362, 0.6292], ["O", 0.3786, 0.6335, 0.7995], ["O", 0.5617, 0.0332, 0.6326], ["O", 0.5567, 0.6069, 0.6658], ["O", 0.417, 0.3178, 0.7679], ["O", 0.1011, 0.2738, 0.6878], ["O", 0.323, 0.9989, 0.7841], ["La", 0.2439, 0.7431, 0.8389], ["La", 0.6914, 0.4588, 0.8783], ["O", 0.3871, 0.6003, 0.5993], ["Ta", 0.7845, 0.1391, 0.5243], ["O", 0.1469, 0.284, 0.8838], ["Ta", 0.5438, 0.7841, 0.901], ["O", 0.236, 0.9627, 0.9522], ["O", 0.1427, 0.7019, 0.6445], ["Ta", 0.7831, 0.793, 0.8503], ["O", 0.1873, 0.0561, 0.5343], ["O", 0.0888, 0.6535, 0.9759], ["O", 0.8981, 0.5998, 0.6466], ["O", 0.8725, 0.8736, 0.4389], ["O", 0.0047, 0.1021, 0.903], ["Ta", 0.3531, 0.0234, 0.9071], ["O", 0.585, 0.5103, 0.5566], ["O", 0.2004, 0.7207, 0.4698], ["La", 0.2904, 0.3323, 0.6914], ["La", 0.6437, 0.2349, 0.6421], ["La", 0.527, 0.911, 0.7748], ["O", 0.1497, 0.3479, 0.7879], ["O", 0.8087, 0.97, 0.5312], ["O", 0.7178, 0.8759, 0.6068], ["O", 0.3935, 0.8592, 0.8779], ["O", 0.0645, 0.8492, 0.7143], ["O", 0.2985, 0.0236, 0.6907], ["Ta", 0.4517, 0.4835, 0.7866], ["Ta", 0.1174, 0.5841, 0.92], ["Ta", 0.8383, 0.825, 0.5665], ["O", 0.9203, 0.4152, 0.7528], ["O", 0.3394, 0.808, 0.7346], ["O", 0.6129, 0.8128, 0.8357], ["Ta", 0.4132, 0.9561, 0.6513], ["O", 0.5347, 0.9988, 0.9115], ["La", 0.7551, 0.5346, 0.7002], ["O", 0.7291, 0.3075, 0.712], ["O", 0.7191, 0.7055, 0.4703], ["O", 0.4775, 0.7934, 0.9571], ["O", 0.3885, 0.1584, 0.948], ["O", 0.533, 0.6207, 0.8932], ["O", 0.2451, 0.4935, 0.9511], ["O", 0.9462, 0.653, 0.7223], ["O", 0.0528, 0.6248, 0.7983], ["Ta", 0.6158, 0.6338, 0.5149], ["O", 0.6938, 0.1988, 0.5656], ["O", 0.1888, 0.9674, 0.8746], ["O", 0.7436, 0.4624, 0.9474], ["Ta", 0.9772, 0.7354, 0.6633], ["O", 0.0294, 0.5436, 0.4743], ["O", 0.4083, 0.7871, 0.6564], ["O", 0.7941, 0.0808, 0.6705], ["O", 0.6558, 0.1178, 0.7755], ["O", 0.9913, 0.474, 0.9116], ["O", 0.7765, 0.0386, 0.9496], ["Ta", 0.7071, 0.9371, 0.6636], ["O", 0.885, 0.3679, 0.4425], ["Ta", 0.9915, 0.7636, 0.7651], ["Ta", 0.5959, 0.272, 0.7493], ["O", 0.2187, 0.7375, 0.5528], ["O", 0.9413, 0.3694, 0.8431], ["O", 0.5385, 0.5362, 0.4712], ["O", 0.6928, 0.4414, 0.6339], ["O", 0.4972, 0.0178, 0.4835], ["O", 0.9784, 0.8666, 0.9607], ["Ta", 0.0912, 0.1475, 0.5025], ["Ta", 0.2161, 0.5936, 0.6046], ["O", 0.1002, 0.7476, 0.898], ["O", 0.4826, 0.4328, 0.8414], ["O", 0.1155, 0.1249, 0.991], ["O", 0.6004, 0.4639, 0.7558], ["O", 0.9531, 0.8279, 0.6107], ["O", 0.3604, 0.873, 0.4426], ["Ta", 0.2164, 0.9474, 0.7393], ["O", 0.5696, 0.7105, 0.7427], ["O", 0.7524, 0.6853, 0.5524], ["O", 0.1232, 0.8594, 0.7895], ["O", 0.718, 0.8034, 0.9069], ["O", 0.2155, 0.4589, 0.6375], ["O", 0.7357, 0.1983, 0.471], ["O", 0.8066, 0.2327, 0.8844], ["O", 0.2225, 0.5472, 0.8739], ["Ta", 0.1008, 0.6611, 0.5166], ["O", 0.9652, 0.2855, 0.96], ["O", 0.3963, 0.3606, 0.9813], ["O", 0.6984, 0.3217, 0.8099], ["O", 0.8096, 0.6299, 0.8485], ["O", 0.6991, 0.0471, 0.8564], ["O", 0.9454, 0.2048, 0.5315], ["La", 0.3574, 0.9029, 0.5327], ["O", 0.6197, 0.6266, 0.9883], ["Ta", 0.4413, 0.6825, 0.7072], ["Ta", 0.5366, 0.5057, 0.6149], ["La", 0.167, 0.1336, 0.8209], ["O", 0.3752, 0.3786, 0.4412], ["O", 0.572, 0.9273, 0.7018], ["Ta", 0.0416, 0.9326, 0.9086], ["O", 0.3501, 0.1435, 0.866], ["O", 0.3675, 0.5326, 0.7226], ["O", 0.9223, 0.1455, 0.7985], ["O", 0.5769, 0.2675, 0.9044], ["O", 0.1193, 0.086, 0.7494], ["O", 0.0279, 0.038, 0.4643], ["O", 0.9264, 0.8902, 0.8677], ["La", 0.9498, 0.2029, 0.7198], ["Ta", 0.9847, 0.288, 0.9009], ["O", 0.3397, 0.9723, 0.6007], ["Ta", 0.0182, 0.4465, 0.7975], ["Ta", 0.7733, 0.1744, 0.823], ["O", 0.9727, 0.7674, 0.5266], ["O", 0.5065, 0.7513, 0.5252], ["O", 0.8181, 0.8198, 0.6838], ["O", 0.5095, 0.2123, 0.7035]]}, "structure_after_r2scan": {"lattice_angstrom": [[10.88, 0.0, 0.0], [0.0, 10.88, 0.0], [0.0, 0.0, 31.782]], "sites_fractional": [["Si", 0.972, 0.9725, 0.4206], ["Si", 0.2738, 0.2823, 0.4262], ["Si", 0.9837, 0.4828, 0.4296], ["Si", 0.2664, 0.7672, 0.425], ["Si", 0.4769, 0.9801, 0.4328], ["Si", 0.7825, 0.2694, 0.4285], ["Si", 0.485, 0.4793, 0.4291], ["Si", 0.7715, 0.7665, 0.4274], ["Si", 0.1255, 0.3807, 0.3853], ["Si", 0.3767, 0.1256, 0.3885], ["Si", 0.1246, 0.8712, 0.3829], ["Si", 0.379, 0.6228, 0.3862], ["Si", 0.629, 0.372, 0.3882], ["Si", 0.8735, 0.1261, 0.3827], ["Si", 0.6223, 0.8764, 0.3887], ["Si", 0.8754, 0.6221, 0.386], ["Si", 0.0037, 0.2513, 0.342], ["Si", 0.2511, 0.0036, 0.3429], ["Si", 0.9984, 0.7453, 0.3416], ["Si", 0.2509, 0.5032, 0.3422], ["Si", 0.5022, 0.2485, 0.3438], ["Si", 0.7444, 0.9988, 0.3425], ["Si", 0.5023, 0.7509, 0.3432], ["Si", 0.7486, 0.4991, 0.3431], ["Si", 0.125, 0.125, 0.2995], ["Si", 0.375, 0.375, 0.2995], ["Si", 0.125, 0.625, 0.2995], ["Si", 0.375, 0.875, 0.2995], ["Si", 0.625, 0.125, 0.2995], ["Si", 0.875, 0.375, 0.2995], ["Si", 0.625, 0.625, 0.2995], ["Si", 0.875, 0.875, 0.2995], ["Si", 0.0, 0.0, 0.2567], ["Si", 0.25, 0.25, 0.2567], ["Si", 0.0, 0.5, 0.2567], ["Si", 0.25, 0.75, 0.2567], ["Si", 0.5, 0.0, 0.2567], ["Si", 0.75, 0.25, 0.2567], ["Si", 0.5, 0.5, 0.2567], ["Si", 0.75, 0.75, 0.2567], ["Si", 0.125, 0.375, 0.214], ["Si", 0.375, 0.125, 0.214], ["Si", 0.125, 0.875, 0.214], ["Si", 0.375, 0.625, 0.214], ["Si", 0.625, 0.375, 0.214], ["Si", 0.875, 0.125, 0.214], ["Si", 0.625, 0.875, 0.214], ["Si", 0.875, 0.625, 0.214], ["Si", 0.0, 0.25, 0.1712], ["Si", 0.25, 0.0, 0.1712], ["Si", 0.0, 0.75, 0.1712], ["Si", 0.25, 0.5, 0.1712], ["Si", 0.5, 0.25, 0.1712], ["Si", 0.75, 0.0, 0.1712], ["Si", 0.5, 0.75, 0.1712], ["Si", 0.75, 0.5, 0.1712], ["Si", 0.125, 0.125, 0.1284], ["Si", 0.375, 0.375, 0.1284], ["Si", 0.125, 0.625, 0.1284], ["Si", 0.375, 0.875, 0.1284], ["Si", 0.625, 0.125, 0.1284], ["Si", 0.875, 0.375, 0.1284], ["Si", 0.625, 0.625, 0.1284], ["Si", 0.875, 0.875, 0.1284], ["Si", 0.9951, 0.0009, 0.086], ["Si", 0.2511, 0.2477, 0.0865], ["Si", 0.9989, 0.5056, 0.0827], ["Si", 0.2516, 0.7467, 0.0854], ["Si", 0.5005, 0.9984, 0.0855], ["Si", 0.7433, 0.2583, 0.086], ["Si", 0.5023, 0.4969, 0.085], ["Si", 0.7525, 0.7519, 0.0838], ["Si", 0.134, 0.3767, 0.0431], ["Si", 0.3669, 0.1136, 0.0437], ["Si", 0.1211, 0.8712, 0.0457], ["Si", 0.3773, 0.6225, 0.0414], ["Si", 0.6117, 0.3636, 0.0395], ["Si", 0.8685, 0.1334, 0.045], ["Si", 0.6302, 0.8848, 0.0407], ["Si", 0.8675, 0.6257, 0.0369], ["Si", 0.0206, 0.2315, 0.006], ["Si", 0.2162, 0.0137, 0.0022], ["Si", 0.0075, 0.7556, 0.999], ["Si", 0.2939, 0.4595, 0.0004], ["Si", 0.4717, 0.2237, 0.9937], ["Si", 0.7208, 0.0497, 0.999], ["Si", 0.5242, 0.7342, 0.0029], ["Si", 0.7164, 0.5107, 0.9966], ["O", 0.6072, 0.1461, 0.9797], ["Ta", 0.6674, 0.1237, 0.9121], ["O", 0.1327, 0.5224, 0.5555], ["O", 0.2044, 0.2421, 0.4709], ["La", 0.3638, 0.3574, 0.8978], ["O", 0.8637, 0.813, 0.7899], ["O", 0.4846, 0.362, 0.6316], ["O", 0.3252, 0.5861, 0.7936], ["O", 0.5662, 0.0149, 0.6462], ["O", 0.5992, 0.6179, 0.6656], ["O", 0.4407, 0.3378, 0.7679], ["O", 0.1198, 0.2755, 0.6929], ["O", 0.3365, 0.998, 0.7834], ["La", 0.2549, 0.7298, 0.8408], ["La", 0.7038, 0.4608, 0.8804], ["O", 0.4099, 0.5895, 0.6017], ["Ta", 0.7983, 0.136, 0.5259], ["O", 0.1539, 0.2797, 0.8868], ["Ta", 0.5532, 0.7875, 0.9027], ["O", 0.2378, 0.9628, 0.9529], ["O", 0.1696, 0.6892, 0.6435], ["Ta", 0.7939, 0.7926, 0.851], ["O", 0.1914, 0.0391, 0.5313], ["O", 0.0904, 0.6473, 0.9776], ["O", 0.9321, 0.5826, 0.6456], ["O", 0.874, 0.8734, 0.4395], ["O", 0.0096, 0.0979, 0.9062], ["Ta", 0.3586, 0.0245, 0.9076], ["O", 0.6067, 0.5041, 0.5585], ["O", 0.2163, 0.7268, 0.4715], ["La", 0.3096, 0.337, 0.6908], ["La", 0.6571, 0.2219, 0.6446], ["La", 0.5386, 0.9151, 0.778], ["O", 0.1643, 0.3342, 0.7926], ["O", 0.8247, 0.9668, 0.5336], ["O", 0.735, 0.8713, 0.6093], ["O", 0.4014, 0.8576, 0.8779], ["O", 0.0889, 0.8345, 0.714], ["O", 0.2949, 0.0112, 0.6859], ["Ta", 0.4721, 0.5082, 0.7837], ["Ta", 0.1199, 0.5796, 0.9216], ["Ta", 0.8541, 0.8196, 0.5671], ["O", 0.9389, 0.4034, 0.7544], ["O", 0.3672, 0.8131, 0.7336], ["O", 0.6221, 0.8126, 0.8368], ["Ta", 0.4079, 0.9481, 0.6453], ["O", 0.5396, 0.0011, 0.9121], ["La", 0.791, 0.5113, 0.6995], ["O", 0.751, 0.2896, 0.7111], ["O", 0.7257, 0.7034, 0.4708], ["O", 0.4837, 0.7999, 0.9585], ["O", 0.3918, 0.1582, 0.9486], ["O", 0.5409, 0.624, 0.898], ["O", 0.2479, 0.4898, 0.9522], ["O", 0.9718, 0.6396, 0.7221], ["O", 0.0569, 0.6171, 0.8013], ["Ta", 0.6267, 0.628, 0.5152], ["O", 0.7103, 0.1881, 0.5692], ["O", 0.1968, 0.9671, 0.8756], ["O", 0.7456, 0.4614, 0.9501], ["Ta", 0.0037, 0.7217, 0.6625], ["O", 0.041, 0.5445, 0.472], ["O", 0.422, 0.783, 0.654], ["O", 0.8011, 0.0612, 0.6758], ["O", 0.6637, 0.1179, 0.7767], ["O", 0.9926, 0.4709, 0.9125], ["O", 0.7779, 0.0406, 0.9509], ["Ta", 0.7235, 0.9131, 0.6675], ["O", 0.8859, 0.372, 0.4436], ["Ta", 0.0078, 0.7522, 0.7655], ["Ta", 0.6101, 0.2788, 0.7491], ["O", 0.2349, 0.7253, 0.5532], ["O", 0.9503, 0.3625, 0.844], ["O", 0.5436, 0.5313, 0.4726], ["O", 0.7167, 0.4276, 0.6352], ["O", 0.5038, 0.012, 0.4811], ["O", 0.9826, 0.8604, 0.9613], ["Ta", 0.1, 0.1423, 0.5024], ["Ta", 0.2379, 0.582, 0.6024], ["O", 0.1118, 0.7438, 0.8995], ["O", 0.5116, 0.4672, 0.8383], ["O", 0.1171, 0.1233, 0.9929], ["O", 0.625, 0.4586, 0.7471], ["O", 0.9714, 0.8157, 0.6108], ["O", 0.3646, 0.875, 0.4394], ["Ta", 0.2316, 0.936, 0.7383], ["O", 0.5458, 0.6734, 0.7617], ["O", 0.7626, 0.6839, 0.5537], ["O", 0.1438, 0.8446, 0.789], ["O", 0.728, 0.8061, 0.9076], ["O", 0.2317, 0.4407, 0.632], ["O", 0.7444, 0.199, 0.4733], ["O", 0.8123, 0.2317, 0.8855], ["O", 0.2288, 0.5393, 0.8763], ["Ta", 0.1141, 0.6524, 0.5159], ["O", 0.9678, 0.2849, 0.9616], ["O", 0.4, 0.3603, 0.9818], ["O", 0.7088, 0.3233, 0.8094], ["O", 0.8203, 0.6301, 0.8514], ["O", 0.7039, 0.0493, 0.8569], ["O", 0.9585, 0.2, 0.5334], ["La", 0.3612, 0.8904, 0.5239], ["O", 0.6201, 0.6265, 0.9897], ["Ta", 0.4775, 0.69, 0.7058], ["Ta", 0.5651, 0.504, 0.6169], ["La", 0.1764, 0.1251, 0.8205], ["O", 0.3775, 0.3802, 0.4423], ["O", 0.6085, 0.8578, 0.7099], ["Ta", 0.0513, 0.9295, 0.9104], ["O", 0.3574, 0.1442, 0.8661], ["O", 0.3907, 0.5468, 0.7111], ["O", 0.9313, 0.1395, 0.7991], ["O", 0.5804, 0.2705, 0.9044], ["O", 0.1305, 0.0721, 0.7497], ["O", 0.0255, 0.0425, 0.4635], ["O", 0.9375, 0.8882, 0.8687], ["La", 0.9664, 0.1905, 0.7208], ["Ta", 0.9906, 0.2832, 0.9026], ["O", 0.3585, 0.9712, 0.5922], ["Ta", 0.0345, 0.4369, 0.7996], ["Ta", 0.7814, 0.1747, 0.8228], ["O", 0.9859, 0.7573, 0.5281], ["O", 0.5166, 0.743, 0.5273], ["O", 0.8493, 0.8068, 0.6834], ["O", 0.5195, 0.2143, 0.7043]]}, "definitions": "The barrier for holes is the channel's valence edge less the insulator's, and that for electrons is the insulator's conduction edge less the channel's. By our own rule, the glass's valence edge passes over one filled level for every 20 anions, which in oxides usually puts it 0.2 to 0.7 eV under the highest, and with nitrogen can put it further. Its conduction edge passes over up to as many empty levels that are spread over fewer than ten atoms.", "run_times": ["r²SCAN and HSE06 on the channel's crystal in our DFT code (8 atoms): 26 s on 16 vCPUs (Intel Xeon).", "melt, quench and vibrations of the glass with PET-MAD, 6 runs (96 atoms): 793 to 2,011 s each on 4 vCPUs (AMD EPYC, Intel Xeon).", "r²SCAN relaxation of the glass in our DFT code, 6 runs (96 atoms): 142 to 574 s each on 16 vCPUs (AMD EPYC, Intel Xeon).", "levels of the glass in our DFT code, once with HSE06 and twice with dielectric-dependent PBE0, 6 runs (96 atoms): 222 to 411 s each on 16 vCPUs (AMD EPYC, Intel Xeon).", "melt and quench of the insulator on the channel with PET-MAD, 10 runs (213 atoms): 1,100 to 1,289 s each on 16 vCPUs (AMD EPYC).", "r²SCAN relaxation of the stack in our DFT code, 10 runs (213 atoms): 117 to 407 s each on 16 vCPUs (AMD EPYC, Intel Xeon)."]}